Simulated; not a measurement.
{"material": "amorphous Hf₀.₆Ti₀.₄O₂ on 4H-SiC", "family": "amorphous insulators on GaN and silicon carbide", "design": {"channel": "4H-SiC", "host": "Hf", "guest": "Ti", "share": 0.4, "nitrogen": 0}, "what": "one periodic stack of amorphous Hf₀.₆Ti₀.₄O₂ and 4H-SiC(0001), with two interfaces", "formula": "Hf18Ti12C120H24O72Si120", "method": "Quenched from the melt with the learned potential PET-MAD, and partly relaxed in r²SCAN with the channel's inner planes held. The barriers use this stack's line-up, HSE06 edges for the channel, and dielectric-dependent PBE0 edges for the vibrating glass. The channel is two mirrored halves, whose backs are capped with hydrogen and face each other across a gap.", "check_against_measurements": {"summary": "Barriers for holes were compared with 18 photoemission values from three groups, mostly of simple oxides on GaN. A change of insulator within one group's values was 0.63 eV off, against 1.03 eV for predicting no change, but among the metal oxides alone it was hardly better than predicting no change. Barriers for electrons failed the same check (1.6 eV off, no better than no change), and oxynitrides, the interface's own dipole and the other properties are unchecked.", "properties": {"barrier for holes": {"bar": "missed, with an error in a change of 0.63 eV, where 0.5 was allowed and predicting no change gives 1.03", "least_change_taken_as_resolved": "0.65 eV"}}, "failed": {"barrier for electrons": "an error in a change of 1.63 eV, against a bar of 0.50 and 1.60 for predicting no change"}}, "known_limit": "Against 12 measured cases on GaN and SiC, ten of this method's conduction edges were within about 0.8 eV, as often high as low. MgO's was about 3 eV too low, and that of an oxide of Al and Ti 1.5 eV too high. So a change in the barrier for electrons between insulators was no better than predicting none.", "caveats": ["By our own rule, a cell is partly crystallised if its cations' strongest Bragg peak is over half a perfect crystal's. Glassy ones have 0.15 to 0.4 of it, and some lie between.", "The hybrid's gaps of these glasses can miss those of real films by about 2 eV either way. Silica's is 9.9 eV against a measured 8.9 (Afanas'ev and Stesmans, 2000), and MgO's barriers on GaN are 2.3 eV for holes and 0.1 for electrons, against a measured 1.2 and 2.8 (Supardan and colleagues, 2019)."], "against_photoemission": "This very pair wasn't compared. In the check's HfO₂ on 4H-SiC, the insulator's conduction edge over the channel's valence edge is 0.23 eV above one group's measured value, and the barrier for holes is 0.57 eV above one group's measured value. This design may miss by another amount.", "quench_ps": 13.8, "partly_crystallised": false, "strongest_bragg_peak_of_the_cations": 0.347, "barriers_ev": {"electrons": -0.041, "holes": 2.237}, "r2scan_gap_at_one_k_point_ev": 1.704, "largest_force_left_ev_angstrom": 0.1, "structure_from_learned_potential": {"lattice_angstrom": [[9.228, 5.328, 0.0], [-9.228, 5.328, 0.0], [0.0, 0.0, 43.229]], "sites_fractional": [["Si", 0.9973, 0.5001, 0.6331], ["Si", 0.1624, 0.833, 0.6333], ["Si", 0.9949, 0.9994, 0.6339], ["Si", 0.1654, 0.3345, 0.6334], ["Si", 0.3315, 0.6666, 0.6338], ["Si", 0.3303, 0.1669, 0.6353], ["Si", 0.4984, 0.5019, 0.635], ["Si", 0.6631, 0.8323, 0.6337], ["Si", 0.4969, 0.9983, 0.6332], ["Si", 0.6642, 0.3326, 0.6332], ["Si", 0.8283, 0.6663, 0.6345], ["Si", 0.8288, 0.1641, 0.6338], ["C", 0.1653, 0.6667, 0.6194], ["C", 0.3311, 0.0006, 0.6198], ["C", 0.1636, 0.1658, 0.62], ["C", 0.3326, 0.5009, 0.6193], ["C", 0.4975, 0.8325, 0.6191], ["C", 0.497, 0.3342, 0.6203], ["C", 0.6636, 0.6664, 0.6195], ["C", 0.8295, 0.9988, 0.6191], ["C", 0.6638, 0.1655, 0.6189], ["C", 0.8308, 0.5011, 0.6195], ["C", 0.9953, 0.8326, 0.6193], ["C", 0.9965, 0.3319, 0.6197], ["Si", 0.1666, 0.6667, 0.5757], ["Si", 0.333, 0.0005, 0.5759], ["Si", 0.1662, 0.1663, 0.5761], ["Si", 0.3336, 0.5004, 0.5758], ["Si", 0.4996, 0.8331, 0.5756], ["Si", 0.4991, 0.3335, 0.5762], ["Si", 0.6661, 0.6666, 0.5758], ["Si", 0.8326, 0.9996, 0.5756], ["Si", 0.6662, 0.1663, 0.5755], ["Si", 0.8329, 0.5005, 0.5758], ["Si", 0.9988, 0.8331, 0.5758], ["Si", 0.9992, 0.3328, 0.5758], ["C", 0.1667, 0.5, 0.5612], ["C", 0.3333, 0.8333, 0.5612], ["C", 0.1667, 1.0, 0.5612], ["C", 0.3333, 0.3333, 0.5612], ["C", 0.5, 0.6667, 0.5612], ["C", 0.5, 0.1667, 0.5612], ["C", 0.6667, 0.5, 0.5612], ["C", 0.8333, 0.8333, 0.5612], ["C", 0.6667, 1.0, 0.5612], ["C", 0.8333, 0.3333, 0.5612], ["C", 0.0, 0.6667, 0.5612], ["C", 0.0, 0.1667, 0.5612], ["Si", 0.1667, 0.5, 0.5174], ["Si", 0.3333, 0.8333, 0.5174], ["Si", 0.1667, 1.0, 0.5174], ["Si", 0.3333, 0.3333, 0.5174], ["Si", 0.5, 0.6667, 0.5174], ["Si", 0.5, 0.1667, 0.5174], ["Si", 0.6667, 0.5, 0.5174], ["Si", 0.8333, 0.8333, 0.5174], ["Si", 0.6667, 1.0, 0.5174], ["Si", 0.8333, 0.3333, 0.5174], ["Si", 0.0, 0.6667, 0.5174], ["Si", 0.0, 0.1667, 0.5174], ["C", 0.1667, 0.6667, 0.5028], ["C", 0.3333, 0.0, 0.5028], ["C", 0.1667, 0.1667, 0.5028], ["C", 0.3333, 0.5, 0.5028], ["C", 0.5, 0.8333, 0.5028], ["C", 0.5, 0.3333, 0.5028], ["C", 0.6667, 0.6667, 0.5028], ["C", 0.8333, 0.0, 0.5028], ["C", 0.6667, 0.1667, 0.5028], ["C", 0.8333, 0.5, 0.5028], ["C", 0.0, 0.8333, 0.5028], ["C", 0.0, 0.3333, 0.5028], ["Si", 0.1667, 0.6667, 0.4592], ["Si", 0.3333, 0.0, 0.4592], ["Si", 0.1667, 0.1667, 0.4592], ["Si", 0.3333, 0.5, 0.4592], ["Si", 0.5, 0.8333, 0.4592], ["Si", 0.5, 0.3333, 0.4592], ["Si", 0.6667, 0.6667, 0.4592], ["Si", 0.8333, 0.0, 0.4592], ["Si", 0.6667, 0.1667, 0.4592], ["Si", 0.8333, 0.5, 0.4592], ["Si", 0.0, 0.8333, 0.4592], ["Si", 0.0, 0.3333, 0.4592], ["C", 1.0, 0.5, 0.4448], ["C", 0.1667, 0.8333, 0.4448], ["C", 0.0, 0.0, 0.4448], ["C", 0.1667, 0.3333, 0.4448], ["C", 0.3333, 0.6667, 0.4448], ["C", 0.3333, 0.1667, 0.4448], ["C", 0.5, 0.5, 0.4448], ["C", 0.6667, 0.8333, 0.4448], ["C", 0.5, 1.0, 0.4448], ["C", 0.6667, 0.3333, 0.4448], ["C", 0.8333, 0.6667, 0.4448], ["C", 0.8333, 0.1667, 0.4448], ["Si", 1.0, 0.5, 0.4009], ["Si", 0.1667, 0.8333, 0.4009], ["Si", 0.0, 0.0, 0.4009], ["Si", 0.1667, 0.3333, 0.4009], ["Si", 0.3333, 0.6667, 0.4009], ["Si", 0.3333, 0.1667, 0.4009], ["Si", 0.5, 0.5, 0.4009], ["Si", 0.6667, 0.8333, 0.4009], ["Si", 0.5, 1.0, 0.4009], ["Si", 0.6667, 0.3333, 0.4009], ["Si", 0.8333, 0.6667, 0.4009], ["Si", 0.8333, 0.1667, 0.4009], ["C", 0.1667, 0.6667, 0.3864], ["C", 0.3333, 0.0, 0.3864], ["C", 0.1667, 0.1667, 0.3864], ["C", 0.3333, 0.5, 0.3864], ["C", 0.5, 0.8333, 0.3864], ["C", 0.5, 0.3333, 0.3864], ["C", 0.6667, 0.6667, 0.3864], ["C", 0.8333, 0.0, 0.3864], ["C", 0.6667, 0.1667, 0.3864], ["C", 0.8333, 0.5, 0.3864], ["C", 0.0, 0.8333, 0.3864], ["C", 0.0, 0.3333, 0.3864], ["H", 0.1667, 0.6667, 0.3616], ["H", 0.3333, 0.0, 0.3616], ["H", 0.1667, 0.1667, 0.3616], ["H", 0.3333, 0.5, 0.3616], ["H", 0.5, 0.8333, 0.3616], ["H", 0.5, 0.3333, 0.3616], ["H", 0.6667, 0.6667, 0.3616], ["H", 0.8333, 0.0, 0.3616], ["H", 0.6667, 0.1667, 0.3616], ["H", 0.8333, 0.5, 0.3616], ["H", 0.0, 0.8333, 0.3616], ["H", 0.0, 0.3333, 0.3616], ["Si", 0.0013, 0.5001, 0.9991], ["Si", 0.1701, 0.836, 0.9993], ["Si", 0.0104, 0.0073, 0.9993], ["Si", 0.1704, 0.3357, 0.9999], ["Si", 0.3374, 0.673, 0.9997], ["Si", 0.3379, 0.1696, 0.0015], ["Si", 0.5079, 0.5071, 0.9982], ["Si", 0.6691, 0.8352, 0.9998], ["Si", 0.5026, 0.0047, 0.9997], ["Si", 0.6721, 0.3369, 0.9995], ["Si", 0.8389, 0.6752, 0.0], ["Si", 0.8357, 0.1677, 0.0005], ["C", 0.1674, 0.6681, 0.0139], ["C", 0.3353, 0.0011, 0.0149], ["C", 0.1719, 0.1707, 0.0154], ["C", 0.3386, 0.5046, 0.0132], ["C", 0.5047, 0.8387, 0.0145], ["C", 0.5055, 0.3383, 0.0138], ["C", 0.6708, 0.6709, 0.0147], ["C", 0.8385, 0.002, 0.0135], ["C", 0.6698, 0.1698, 0.0145], ["C", 0.8362, 0.5049, 0.0137], ["C", 0.0058, 0.8387, 0.0143], ["C", 0.0021, 0.3345, 0.0144], ["Si", 0.1665, 0.6668, 0.0578], ["Si", 0.3333, 0.9997, 0.0583], ["Si", 0.1672, 0.1671, 0.0585], ["Si", 0.3345, 0.5009, 0.0575], ["Si", 0.5009, 0.8343, 0.058], ["Si", 0.5012, 0.3347, 0.0579], ["Si", 0.667, 0.6672, 0.0582], ["Si", 0.8343, 0.0002, 0.0579], ["Si", 0.667, 0.1672, 0.0582], ["Si", 0.8337, 0.5008, 0.0578], ["Si", 0.0012, 0.8343, 0.0581], ["Si", 0.0003, 0.3336, 0.0581], ["C", 0.1667, 0.5, 0.0727], ["C", 0.3333, 0.8333, 0.0727], ["C", 0.1667, 1.0, 0.0727], ["C", 0.3333, 0.3333, 0.0727], ["C", 0.5, 0.6667, 0.0727], ["C", 0.5, 0.1667, 0.0727], ["C", 0.6667, 0.5, 0.0727], ["C", 0.8333, 0.8333, 0.0727], ["C", 0.6667, 1.0, 0.0727], ["C", 0.8333, 0.3333, 0.0727], ["C", 0.0, 0.6667, 0.0727], ["C", 0.0, 0.1667, 0.0727], ["Si", 0.1667, 0.5, 0.1165], ["Si", 0.3333, 0.8333, 0.1165], ["Si", 0.1667, 1.0, 0.1165], ["Si", 0.3333, 0.3333, 0.1165], ["Si", 0.5, 0.6667, 0.1165], ["Si", 0.5, 0.1667, 0.1165], ["Si", 0.6667, 0.5, 0.1165], ["Si", 0.8333, 0.8333, 0.1165], ["Si", 0.6667, 1.0, 0.1165], ["Si", 0.8333, 0.3333, 0.1165], ["Si", 0.0, 0.6667, 0.1165], ["Si", 0.0, 0.1667, 0.1165], ["C", 0.1667, 0.6667, 0.1311], ["C", 0.3333, 0.0, 0.1311], ["C", 0.1667, 0.1667, 0.1311], ["C", 0.3333, 0.5, 0.1311], ["C", 0.5, 0.8333, 0.1311], ["C", 0.5, 0.3333, 0.1311], ["C", 0.6667, 0.6667, 0.1311], ["C", 0.8333, 0.0, 0.1311], ["C", 0.6667, 0.1667, 0.1311], ["C", 0.8333, 0.5, 0.1311], ["C", 0.0, 0.8333, 0.1311], ["C", 0.0, 0.3333, 0.1311], ["Si", 0.1667, 0.6667, 0.1747], ["Si", 0.3333, 0.0, 0.1747], ["Si", 0.1667, 0.1667, 0.1747], ["Si", 0.3333, 0.5, 0.1747], ["Si", 0.5, 0.8333, 0.1747], ["Si", 0.5, 0.3333, 0.1747], ["Si", 0.6667, 0.6667, 0.1747], ["Si", 0.8333, 0.0, 0.1747], ["Si", 0.6667, 0.1667, 0.1747], ["Si", 0.8333, 0.5, 0.1747], ["Si", 0.0, 0.8333, 0.1747], ["Si", 0.0, 0.3333, 0.1747], ["C", 1.0, 0.5, 0.1892], ["C", 0.1667, 0.8333, 0.1892], ["C", 0.0, 0.0, 0.1892], ["C", 0.1667, 0.3333, 0.1892], ["C", 0.3333, 0.6667, 0.1892], ["C", 0.3333, 0.1667, 0.1892], ["C", 0.5, 0.5, 0.1892], ["C", 0.6667, 0.8333, 0.1892], ["C", 0.5, 1.0, 0.1892], ["C", 0.6667, 0.3333, 0.1892], ["C", 0.8333, 0.6667, 0.1892], ["C", 0.8333, 0.1667, 0.1892], ["Si", 1.0, 0.5, 0.233], ["Si", 0.1667, 0.8333, 0.233], ["Si", 0.0, 0.0, 0.233], ["Si", 0.1667, 0.3333, 0.233], ["Si", 0.3333, 0.6667, 0.233], ["Si", 0.3333, 0.1667, 0.233], ["Si", 0.5, 0.5, 0.233], ["Si", 0.6667, 0.8333, 0.233], ["Si", 0.5, 1.0, 0.233], ["Si", 0.6667, 0.3333, 0.233], ["Si", 0.8333, 0.6667, 0.233], ["Si", 0.8333, 0.1667, 0.233], ["C", 0.1667, 0.6667, 0.2476], ["C", 0.3333, 0.0, 0.2476], ["C", 0.1667, 0.1667, 0.2476], ["C", 0.3333, 0.5, 0.2476], ["C", 0.5, 0.8333, 0.2476], ["C", 0.5, 0.3333, 0.2476], ["C", 0.6667, 0.6667, 0.2476], ["C", 0.8333, 0.0, 0.2476], ["C", 0.6667, 0.1667, 0.2476], ["C", 0.8333, 0.5, 0.2476], ["C", 0.0, 0.8333, 0.2476], ["C", 0.0, 0.3333, 0.2476], ["H", 0.1667, 0.6667, 0.2723], ["H", 0.3333, 0.0, 0.2723], ["H", 0.1667, 0.1667, 0.2723], ["H", 0.3333, 0.5, 0.2723], ["H", 0.5, 0.8333, 0.2723], ["H", 0.5, 0.3333, 0.2723], ["H", 0.6667, 0.6667, 0.2723], ["H", 0.8333, 0.0, 0.2723], ["H", 0.6667, 0.1667, 0.2723], ["H", 0.8333, 0.5, 0.2723], ["H", 0.0, 0.8333, 0.2723], ["H", 0.0, 0.3333, 0.2723], ["O", 0.1565, 0.0029, 0.7249], ["O", 0.3505, 0.5663, 0.8495], ["O", 0.6579, 0.8304, 0.6722], ["Hf", 0.5326, 0.5555, 0.8469], ["Ti", 0.5028, 0.206, 0.9329], ["O", 0.7713, 0.2519, 0.8464], ["O", 0.4918, 0.6715, 0.7185], ["O", 0.4031, 0.0357, 0.9083], ["O", 0.3413, 0.6972, 0.9629], ["O", 0.8654, 0.6706, 0.9057], ["O", 0.2173, 0.3598, 0.9019], ["O", 0.1541, 0.8084, 0.9005], ["O", 0.3461, 0.1737, 0.9635], ["Hf", 0.9859, 0.6445, 0.8746], ["O", 0.9278, 0.7682, 0.7882], ["O", 0.1686, 0.3228, 0.9629], ["O", 0.0733, 0.3271, 0.8479], ["O", 0.5536, 0.382, 0.8416], ["Ti", 0.3195, 0.1693, 0.7157], ["Hf", 0.2937, 0.4789, 0.7042], ["O", 0.1134, 0.4594, 0.7275], ["Ti", 0.3167, 0.8032, 0.7702], ["O", 0.585, 0.9317, 0.9111], ["O", 0.5008, 0.9917, 0.6715], ["O", 0.3715, 0.4205, 0.8063], ["Hf", 0.6817, 0.6707, 0.9302], ["O", 0.8363, 0.8864, 0.9164], ["O", 0.4751, 0.8622, 0.793], ["Hf", 0.0217, 0.8607, 0.93], ["O", 0.2396, 0.135, 0.7831], ["O", 0.3534, 0.8242, 0.7284], ["Hf", 0.0146, 0.8366, 0.7016], ["Hf", 0.8518, 0.3309, 0.931], ["Hf", 0.6678, 0.9117, 0.8064], ["O", 0.2581, 0.1134, 0.8407], ["O", 0.1999, 0.6123, 0.7829], ["O", 0.055, 0.2942, 0.7917], ["O", 0.6461, 0.7006, 0.8123], ["O", 0.8165, 0.1487, 0.6719], ["O", 0.7759, 0.1317, 0.7922], ["O", 0.7185, 0.0006, 0.8484], ["O", 0.1128, 0.5887, 0.8409], ["O", 0.8492, 0.6997, 0.9621], ["O", 0.3402, 0.6714, 0.6722], ["Hf", 0.0962, 0.9762, 0.8094], ["O", 0.8522, 0.5698, 0.8361], ["O", 0.8173, 0.6693, 0.6728], ["O", 0.1477, 0.8316, 0.6704], ["Hf", 0.6397, 0.1737, 0.701], ["O", 0.6771, 0.3275, 0.9609], ["Hf", 0.9119, 0.2657, 0.7602], ["Ti", 0.3881, 0.2531, 0.8085], ["O", 0.5041, 0.5178, 0.6734], ["O", 0.1487, 0.042, 0.9039], ["O", 0.0931, 0.8349, 0.8446], ["O", 0.4936, 0.0124, 0.962], ["O", 0.9443, 0.0306, 0.8201], ["O", 0.5919, 0.6198, 0.889], ["O", 0.8904, 0.4433, 0.787], ["O", 0.984, 0.4799, 0.9618], ["O", 0.0346, 0.0182, 0.9613], ["Ti", 0.6577, 0.6578, 0.7024], ["O", 0.5464, 0.2602, 0.7911], ["O", 0.4311, 0.0077, 0.8536], ["O", 0.6719, 0.5866, 0.7395], ["O", 0.9785, 0.9926, 0.672], ["O", 0.7512, 0.88, 0.7679], ["O", 0.6662, 0.2615, 0.9053], ["Ti", 0.7613, 0.9976, 0.93], ["O", 0.5346, 0.5268, 0.9606], ["O", 0.8251, 0.8367, 0.7164], ["O", 0.4817, 0.1624, 0.7253], ["Hf", 0.2111, 0.4687, 0.8135], ["O", 0.6705, 0.8328, 0.9615], ["Ti", 0.9797, 0.5023, 0.7117], ["Hf", 0.3463, 0.8361, 0.9315], ["O", 0.9985, 0.6674, 0.7262], ["O", 0.8412, 0.1604, 0.9048], ["Hf", 0.0294, 0.6466, 0.8043], ["Hf", 0.7173, 0.363, 0.8192], ["Ti", 0.7495, 0.7185, 0.7728], ["O", 0.1709, 0.8394, 0.9604], ["O", 0.9957, 0.5027, 0.6708], ["Hf", 0.189, 0.5043, 0.8832], ["O", 0.8162, 0.33, 0.7258], ["O", 0.3231, 0.3374, 0.726], ["O", 0.3278, 0.1685, 0.6729], ["O", 0.3166, 0.6885, 0.9016], ["Hf", 0.6207, 0.0837, 0.8775], ["Ti", 0.2668, 0.9879, 0.8716], ["Ti", 0.4822, 0.8294, 0.7008], ["O", 0.937, 0.1394, 0.7298], ["Hf", 0.227, 0.226, 0.9305], ["O", 0.6647, 0.3216, 0.6705], ["Ti", 0.835, 0.0122, 0.7009], ["Ti", 0.9112, 0.1807, 0.8302], ["O", 0.8258, 0.1599, 0.9618], ["O", 0.1936, 0.8523, 0.7872], ["O", 0.432, 0.2991, 0.9135], ["O", 0.1769, 0.3503, 0.6707], ["O", 0.9878, 0.4769, 0.8976], ["O", 0.6528, 0.9917, 0.7177]]}, "structure_after_r2scan": {"lattice_angstrom": [[9.228, 5.328, 0.0], [-9.228, 5.328, 0.0], [0.0, 0.0, 43.229]], "sites_fractional": [["Si", 0.9973, 0.4989, 0.6331], ["Si", 0.1622, 0.8318, 0.6335], ["Si", 0.9954, 0.9985, 0.6339], ["Si", 0.1654, 0.3333, 0.6334], ["Si", 0.3313, 0.6657, 0.6339], ["Si", 0.3301, 0.1654, 0.6347], ["Si", 0.4983, 0.5003, 0.6347], ["Si", 0.6631, 0.8312, 0.6337], ["Si", 0.4965, 0.9969, 0.6333], ["Si", 0.664, 0.3312, 0.6333], ["Si", 0.8283, 0.6649, 0.6343], ["Si", 0.8293, 0.1632, 0.6338], ["C", 0.1651, 0.6658, 0.6196], ["C", 0.3309, 0.999, 0.6198], ["C", 0.1636, 0.1649, 0.6199], ["C", 0.3325, 0.5, 0.6194], ["C", 0.4974, 0.8315, 0.6192], ["C", 0.4973, 0.3331, 0.6202], ["C", 0.6636, 0.6655, 0.6195], ["C", 0.8297, 0.9979, 0.6192], ["C", 0.6638, 0.1643, 0.6191], ["C", 0.8306, 0.4996, 0.6196], ["C", 0.9955, 0.8317, 0.6194], ["C", 0.9968, 0.3311, 0.6197], ["Si", 0.1666, 0.6665, 0.5758], ["Si", 0.333, 0.0, 0.5759], ["Si", 0.1661, 0.1661, 0.576], ["Si", 0.3336, 0.5002, 0.5758], ["Si", 0.4996, 0.8329, 0.5756], ["Si", 0.4992, 0.3334, 0.5761], ["Si", 0.6661, 0.6664, 0.5758], ["Si", 0.8326, 0.9995, 0.5757], ["Si", 0.6662, 0.166, 0.5756], ["Si", 0.8328, 0.5002, 0.5758], ["Si", 0.9988, 0.8329, 0.5758], ["Si", 0.9992, 0.3326, 0.5758], ["C", 0.1667, 0.5, 0.5612], ["C", 0.3333, 0.8333, 0.5612], ["C", 0.1667, 1.0, 0.5612], ["C", 0.3333, 0.3333, 0.5612], ["C", 0.5, 0.6667, 0.5612], ["C", 0.5, 0.1667, 0.5612], ["C", 0.6667, 0.5, 0.5612], ["C", 0.8333, 0.8333, 0.5612], ["C", 0.6667, 1.0, 0.5612], ["C", 0.8333, 0.3333, 0.5612], ["C", 0.0, 0.6667, 0.5612], ["C", 0.0, 0.1667, 0.5612], ["Si", 0.1667, 0.5, 0.5174], ["Si", 0.3333, 0.8333, 0.5174], ["Si", 0.1667, 1.0, 0.5174], ["Si", 0.3333, 0.3333, 0.5174], ["Si", 0.5, 0.6667, 0.5174], ["Si", 0.5, 0.1667, 0.5174], ["Si", 0.6667, 0.5, 0.5174], ["Si", 0.8333, 0.8333, 0.5174], ["Si", 0.6667, 1.0, 0.5174], ["Si", 0.8333, 0.3333, 0.5174], ["Si", 0.0, 0.6667, 0.5174], ["Si", 0.0, 0.1667, 0.5174], ["C", 0.1667, 0.6667, 0.5028], ["C", 0.3333, 0.0, 0.5028], ["C", 0.1667, 0.1667, 0.5028], ["C", 0.3333, 0.5, 0.5028], ["C", 0.5, 0.8333, 0.5028], ["C", 0.5, 0.3333, 0.5028], ["C", 0.6667, 0.6667, 0.5028], ["C", 0.8333, 0.0, 0.5028], ["C", 0.6667, 0.1667, 0.5028], ["C", 0.8333, 0.5, 0.5028], ["C", 0.0, 0.8333, 0.5028], ["C", 0.0, 0.3333, 0.5028], ["Si", 0.1667, 0.6667, 0.4592], ["Si", 0.3333, 0.0, 0.4592], ["Si", 0.1667, 0.1667, 0.4592], ["Si", 0.3333, 0.5, 0.4592], ["Si", 0.5, 0.8333, 0.4592], ["Si", 0.5, 0.3333, 0.4592], ["Si", 0.6667, 0.6667, 0.4592], ["Si", 0.8333, 0.0, 0.4592], ["Si", 0.6667, 0.1667, 0.4592], ["Si", 0.8333, 0.5, 0.4592], ["Si", 0.0, 0.8333, 0.4592], ["Si", 0.0, 0.3333, 0.4592], ["C", 1.0, 0.5, 0.4448], ["C", 0.1667, 0.8333, 0.4448], ["C", 0.0, 0.0, 0.4448], ["C", 0.1667, 0.3333, 0.4448], ["C", 0.3333, 0.6667, 0.4448], ["C", 0.3333, 0.1667, 0.4448], ["C", 0.5, 0.5, 0.4448], ["C", 0.6667, 0.8333, 0.4448], ["C", 0.5, 1.0, 0.4448], ["C", 0.6667, 0.3333, 0.4448], ["C", 0.8333, 0.6667, 0.4448], ["C", 0.8333, 0.1667, 0.4448], ["Si", 1.0, 0.5, 0.4009], ["Si", 0.1667, 0.8333, 0.4009], ["Si", 0.0, 0.0, 0.4009], ["Si", 0.1667, 0.3333, 0.4009], ["Si", 0.3333, 0.6667, 0.4009], ["Si", 0.3333, 0.1667, 0.4009], ["Si", 0.5, 0.5, 0.4009], ["Si", 0.6667, 0.8333, 0.4009], ["Si", 0.5, 1.0, 0.4009], ["Si", 0.6667, 0.3333, 0.4009], ["Si", 0.8333, 0.6667, 0.4009], ["Si", 0.8333, 0.1667, 0.4009], ["C", 0.1667, 0.6667, 0.3864], ["C", 0.3333, 0.0, 0.3864], ["C", 0.1667, 0.1667, 0.3864], ["C", 0.3333, 0.5, 0.3864], ["C", 0.5, 0.8333, 0.3864], ["C", 0.5, 0.3333, 0.3864], ["C", 0.6667, 0.6667, 0.3864], ["C", 0.8333, 0.0, 0.3864], ["C", 0.6667, 0.1667, 0.3864], ["C", 0.8333, 0.5, 0.3864], ["C", 0.0, 0.8333, 0.3864], ["C", 0.0, 0.3333, 0.3864], ["H", 0.1667, 0.6667, 0.3616], ["H", 0.3333, 0.0, 0.3616], ["H", 0.1667, 0.1667, 0.3616], ["H", 0.3333, 0.5, 0.3616], ["H", 0.5, 0.8333, 0.3616], ["H", 0.5, 0.3333, 0.3616], ["H", 0.6667, 0.6667, 0.3616], ["H", 0.8333, 0.0, 0.3616], ["H", 0.6667, 0.1667, 0.3616], ["H", 0.8333, 0.5, 0.3616], ["H", 0.0, 0.8333, 0.3616], ["H", 0.0, 0.3333, 0.3616], ["Si", 0.9987, 0.4962, 0.9991], ["Si", 0.1683, 0.8327, 0.9998], ["Si", 0.0089, 0.0043, 0.9996], ["Si", 0.1692, 0.3328, 0.0004], ["Si", 0.3356, 0.6695, 0.0003], ["Si", 0.3361, 0.1665, 0.002], ["Si", 0.5058, 0.5037, 0.9988], ["Si", 0.6668, 0.8319, 0.0004], ["Si", 0.5004, 0.0013, 0.9999], ["Si", 0.6693, 0.3334, 0.9997], ["Si", 0.8367, 0.6719, 0.0005], ["Si", 0.8338, 0.1643, 0.0007], ["C", 0.1654, 0.6647, 0.0139], ["C", 0.3337, 0.9985, 0.015], ["C", 0.1704, 0.1679, 0.0156], ["C", 0.3371, 0.502, 0.0135], ["C", 0.5031, 0.836, 0.0147], ["C", 0.5037, 0.3354, 0.014], ["C", 0.6691, 0.6681, 0.015], ["C", 0.837, 0.9991, 0.0136], ["C", 0.6682, 0.167, 0.0145], ["C", 0.8343, 0.502, 0.0136], ["C", 0.0042, 0.8359, 0.0144], ["C", 0.0008, 0.3317, 0.0145], ["Si", 0.1659, 0.666, 0.0578], ["Si", 0.333, 0.9991, 0.0584], ["Si", 0.167, 0.1665, 0.0586], ["Si", 0.3343, 0.5004, 0.0577], ["Si", 0.5007, 0.834, 0.0582], ["Si", 0.501, 0.3342, 0.058], ["Si", 0.6667, 0.6667, 0.0583], ["Si", 0.8342, 0.9997, 0.0579], ["Si", 0.6667, 0.1666, 0.0582], ["Si", 0.8332, 0.5003, 0.0578], ["Si", 0.001, 0.8339, 0.0582], ["Si", 0.0, 0.3331, 0.0581], ["C", 0.1667, 0.5, 0.0727], ["C", 0.3333, 0.8333, 0.0727], ["C", 0.1667, 1.0, 0.0727], ["C", 0.3333, 0.3333, 0.0727], ["C", 0.5, 0.6667, 0.0727], ["C", 0.5, 0.1667, 0.0727], ["C", 0.6667, 0.5, 0.0727], ["C", 0.8333, 0.8333, 0.0727], ["C", 0.6667, 1.0, 0.0727], ["C", 0.8333, 0.3333, 0.0727], ["C", 0.0, 0.6667, 0.0727], ["C", 0.0, 0.1667, 0.0727], ["Si", 0.1667, 0.5, 0.1165], ["Si", 0.3333, 0.8333, 0.1165], ["Si", 0.1667, 1.0, 0.1165], ["Si", 0.3333, 0.3333, 0.1165], ["Si", 0.5, 0.6667, 0.1165], ["Si", 0.5, 0.1667, 0.1165], ["Si", 0.6667, 0.5, 0.1165], ["Si", 0.8333, 0.8333, 0.1165], ["Si", 0.6667, 1.0, 0.1165], ["Si", 0.8333, 0.3333, 0.1165], ["Si", 0.0, 0.6667, 0.1165], ["Si", 0.0, 0.1667, 0.1165], ["C", 0.1667, 0.6667, 0.1311], ["C", 0.3333, 0.0, 0.1311], ["C", 0.1667, 0.1667, 0.1311], ["C", 0.3333, 0.5, 0.1311], ["C", 0.5, 0.8333, 0.1311], ["C", 0.5, 0.3333, 0.1311], ["C", 0.6667, 0.6667, 0.1311], ["C", 0.8333, 0.0, 0.1311], ["C", 0.6667, 0.1667, 0.1311], ["C", 0.8333, 0.5, 0.1311], ["C", 0.0, 0.8333, 0.1311], ["C", 0.0, 0.3333, 0.1311], ["Si", 0.1667, 0.6667, 0.1747], ["Si", 0.3333, 0.0, 0.1747], ["Si", 0.1667, 0.1667, 0.1747], ["Si", 0.3333, 0.5, 0.1747], ["Si", 0.5, 0.8333, 0.1747], ["Si", 0.5, 0.3333, 0.1747], ["Si", 0.6667, 0.6667, 0.1747], ["Si", 0.8333, 0.0, 0.1747], ["Si", 0.6667, 0.1667, 0.1747], ["Si", 0.8333, 0.5, 0.1747], ["Si", 0.0, 0.8333, 0.1747], ["Si", 0.0, 0.3333, 0.1747], ["C", 1.0, 0.5, 0.1892], ["C", 0.1667, 0.8333, 0.1892], ["C", 0.0, 0.0, 0.1892], ["C", 0.1667, 0.3333, 0.1892], ["C", 0.3333, 0.6667, 0.1892], ["C", 0.3333, 0.1667, 0.1892], ["C", 0.5, 0.5, 0.1892], ["C", 0.6667, 0.8333, 0.1892], ["C", 0.5, 1.0, 0.1892], ["C", 0.6667, 0.3333, 0.1892], ["C", 0.8333, 0.6667, 0.1892], ["C", 0.8333, 0.1667, 0.1892], ["Si", 1.0, 0.5, 0.233], ["Si", 0.1667, 0.8333, 0.233], ["Si", 0.0, 0.0, 0.233], ["Si", 0.1667, 0.3333, 0.233], ["Si", 0.3333, 0.6667, 0.233], ["Si", 0.3333, 0.1667, 0.233], ["Si", 0.5, 0.5, 0.233], ["Si", 0.6667, 0.8333, 0.233], ["Si", 0.5, 1.0, 0.233], ["Si", 0.6667, 0.3333, 0.233], ["Si", 0.8333, 0.6667, 0.233], ["Si", 0.8333, 0.1667, 0.233], ["C", 0.1667, 0.6667, 0.2476], ["C", 0.3333, 0.0, 0.2476], ["C", 0.1667, 0.1667, 0.2476], ["C", 0.3333, 0.5, 0.2476], ["C", 0.5, 0.8333, 0.2476], ["C", 0.5, 0.3333, 0.2476], ["C", 0.6667, 0.6667, 0.2476], ["C", 0.8333, 0.0, 0.2476], ["C", 0.6667, 0.1667, 0.2476], ["C", 0.8333, 0.5, 0.2476], ["C", 0.0, 0.8333, 0.2476], ["C", 0.0, 0.3333, 0.2476], ["H", 0.1667, 0.6667, 0.2723], ["H", 0.3333, 0.0, 0.2723], ["H", 0.1667, 0.1667, 0.2723], ["H", 0.3333, 0.5, 0.2723], ["H", 0.5, 0.8333, 0.2723], ["H", 0.5, 0.3333, 0.2723], ["H", 0.6667, 0.6667, 0.2723], ["H", 0.8333, 0.0, 0.2723], ["H", 0.6667, 0.1667, 0.2723], ["H", 0.8333, 0.5, 0.2723], ["H", 0.0, 0.8333, 0.2723], ["H", 0.0, 0.3333, 0.2723], ["O", 0.1574, 0.9971, 0.7248], ["O", 0.3395, 0.5443, 0.8508], ["O", 0.6585, 0.8287, 0.6724], ["Hf", 0.523, 0.5374, 0.8479], ["Ti", 0.4949, 0.1964, 0.9332], ["O", 0.7607, 0.2351, 0.8467], ["O", 0.4943, 0.6698, 0.7184], ["O", 0.3957, 0.0246, 0.9088], ["O", 0.3393, 0.6913, 0.9635], ["O", 0.8572, 0.6593, 0.9064], ["O", 0.1929, 0.3375, 0.9027], ["O", 0.1457, 0.7942, 0.9009], ["O", 0.3421, 0.1677, 0.964], ["Hf", 0.9751, 0.6305, 0.8755], ["O", 0.9192, 0.7515, 0.7897], ["O", 0.1688, 0.3187, 0.9635], ["O", 0.0631, 0.3103, 0.848], ["O", 0.546, 0.3657, 0.8422], ["Ti", 0.3198, 0.1635, 0.7147], ["Hf", 0.2997, 0.4747, 0.7033], ["O", 0.1247, 0.4629, 0.7266], ["Ti", 0.3087, 0.7873, 0.7708], ["O", 0.5761, 0.9176, 0.9116], ["O", 0.5009, 0.9898, 0.6717], ["O", 0.3615, 0.4026, 0.807], ["Hf", 0.6763, 0.6626, 0.9308], ["O", 0.8317, 0.8785, 0.9169], ["O", 0.4642, 0.8407, 0.7943], ["Hf", 0.0167, 0.8496, 0.9307], ["O", 0.2265, 0.1181, 0.784], ["O", 0.3543, 0.8183, 0.7295], ["Hf", 0.0145, 0.8308, 0.7016], ["Hf", 0.843, 0.3212, 0.9319], ["Hf", 0.659, 0.8949, 0.8072], ["O", 0.249, 0.0976, 0.8413], ["O", 0.1905, 0.5963, 0.7838], ["O", 0.0423, 0.2803, 0.7923], ["O", 0.6354, 0.6832, 0.8132], ["O", 0.8173, 0.1474, 0.672], ["O", 0.7638, 0.1127, 0.7922], ["O", 0.7066, 0.9841, 0.8489], ["O", 0.105, 0.573, 0.8417], ["O", 0.8452, 0.6958, 0.9625], ["O", 0.3408, 0.6699, 0.6723], ["Hf", 0.0856, 0.9584, 0.8101], ["O", 0.8437, 0.5525, 0.837], ["O", 0.8176, 0.6676, 0.6728], ["O", 0.1483, 0.8294, 0.6707], ["Hf", 0.6411, 0.1725, 0.7006], ["O", 0.6713, 0.3215, 0.9609], ["Hf", 0.8987, 0.2475, 0.7608], ["Ti", 0.3766, 0.2341, 0.809], ["O", 0.5035, 0.5148, 0.6733], ["O", 0.1437, 0.0289, 0.9043], ["O", 0.0828, 0.8188, 0.8452], ["O", 0.4904, 0.0067, 0.962], ["O", 0.9332, 0.0134, 0.8209], ["O", 0.587, 0.6075, 0.8893], ["O", 0.8798, 0.4271, 0.7877], ["O", 0.9782, 0.4725, 0.9619], ["O", 0.0342, 0.0135, 0.9613], ["Ti", 0.6594, 0.657, 0.7017], ["O", 0.5334, 0.2354, 0.7925], ["O", 0.4197, 0.9894, 0.8546], ["O", 0.672, 0.5821, 0.739], ["O", 0.9797, 0.9912, 0.6721], ["O", 0.7466, 0.8639, 0.7691], ["O", 0.6571, 0.2487, 0.9056], ["Ti", 0.7553, 0.9881, 0.9302], ["O", 0.532, 0.5198, 0.9611], ["O", 0.8254, 0.8346, 0.7161], ["O", 0.4827, 0.159, 0.7251], ["Hf", 0.2024, 0.4519, 0.814], ["O", 0.6665, 0.8265, 0.9619], ["Ti", 0.9857, 0.4975, 0.7118], ["Hf", 0.3415, 0.8253, 0.9321], ["O", 1.0, 0.6616, 0.7263], ["O", 0.8305, 0.1487, 0.9049], ["Hf", 0.0219, 0.6301, 0.8052], ["Hf", 0.7077, 0.3459, 0.8195], ["Ti", 0.7404, 0.7007, 0.7742], ["O", 0.1672, 0.8328, 0.9608], ["O", 0.9958, 0.4999, 0.6708], ["Hf", 0.1781, 0.4898, 0.8839], ["O", 0.8202, 0.3243, 0.726], ["O", 0.3253, 0.3315, 0.7258], ["O", 0.3278, 0.1651, 0.6724], ["O", 0.3057, 0.6725, 0.9027], ["Hf", 0.611, 0.0697, 0.8783], ["Ti", 0.2559, 0.9713, 0.8724], ["Ti", 0.4817, 0.8271, 0.7009], ["O", 0.937, 0.1307, 0.7304], ["Hf", 0.2165, 0.2126, 0.9315], ["O", 0.6638, 0.3202, 0.6708], ["Ti", 0.836, 0.0091, 0.7004], ["Ti", 0.9019, 0.1645, 0.8305], ["O", 0.8222, 0.1534, 0.962], ["O", 0.1865, 0.8369, 0.7883], ["O", 0.421, 0.2877, 0.9137], ["O", 0.1766, 0.3459, 0.6707], ["O", 0.9776, 0.4644, 0.8981], ["O", 0.6536, 0.9899, 0.7178]]}, "definitions": "The barrier for holes is the channel's valence edge less the insulator's, and that for electrons is the insulator's conduction edge less the channel's. By our own rule, the glass's valence edge passes over one filled level for every 20 anions, which in oxides usually puts it 0.2 to 0.7 eV under the highest, and with nitrogen can put it further. Its conduction edge passes over up to as many empty levels that are spread over fewer than ten atoms.", "run_times": ["r²SCAN and HSE06 on the channel's crystal (8 atoms): 8 s on 16 vCPUs (Intel Xeon).", "melt, quench and vibrations of the glass with PET-MAD, 6 runs (105 atoms): 1,919 to 3,175 s each on 4 vCPUs (AMD EPYC).", "r²SCAN relaxation of the glass in the DFT code, 6 runs (105 atoms): 136 to 359 s each on 16 vCPUs (AMD EPYC).", "levels of the glass in the DFT code, once with HSE06 and twice with dielectric-dependent PBE0, 6 runs (105 atoms): 445 to 846 s each on 16 vCPUs (AMD EPYC, Intel Xeon).", "melt and quench of the insulator on the channel with PET-MAD, 10 runs (270 atoms): 903 to 2,953 s each on 16 vCPUs (AMD EPYC, Intel Xeon).", "r²SCAN relaxation of the stack in the DFT code, 10 runs (366 atoms): 216 to 554 s each on 16 vCPUs (AMD EPYC, Intel Xeon)."]}